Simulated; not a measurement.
{"material": "amorphous Si₆₀Ba₂₉Zr₁₁ oxynitride with 19% N", "family": "silicate glasses and oxynitrides", "design": {"base": "Si", "second": "Ba", "second_percent": 29, "third": "Zr", "third_percent": 11, "fourth": null, "fourth_percent": 0, "nitrogen": 19}, "nominal_atomic_percent": {"Ba": 11.32, "N": 11.58, "O": 49.38, "Si": 23.42, "Zr": 4.29}, "method": "One cell of this glass, which learned potentials quenched from the melt and DFT then relaxed. One cell's values scatter about the glass's. Springs kept the hot anions from pairing. So fast a quench leaves more disorder than a real glass has, and the composition may really crystallise or unmix. VASP then calculated the cells in r²SCAN+rVV10 at one k-point, without spin. A cell counts as relaxed if no force is over 0.15 eV/Å. A learned potential proposes how the ions follow a strain or a field, and directions in which it slides are pinned. That can leave one cell's modulus a fifth too high. The moduli are Voigt's averages, an upper bound. Neighbours are counted within 1.32 times the cation's usual distance to its three nearest anions, and their means are over the cations. The mean bond length averages each kind of bond's median. The formation energy is from the elements' crystals and molecules, whose runs had their own cutoff and k-meshes, with no correction. The electrons' responses are plain r²SCAN's. The spectrum is of independent electrons on a finer mesh, with the empty bands raised by HSE06's shift. Tauc's line is fitted where α is 30,000 to 200,000 per cm, and no gap is given where it ends well below the cells' lowest transitions. The index is at 633 nm, from ε∞ in a finite field, with that spectrum's dispersion.", "check_against_measurements": {"summary": "Against measurements on dense films and bulk glasses of oxides and oxynitrides, this method's mean error, and its root-mean-square error in a change, were: density 1% low and 5% (45 cases); Young's modulus 18% low and 21% (29 cases); index 1% high and 3% (34 cases); dielectric constant κ 3% low and 37% (76 cases); Tauc gap 13% low and 23% (31 cases, and 1 with no value). Over amorphous materials of all sorts, they were 1% high and 2% for 50 bond lengths, and 1% high and 13% for 53 coordination numbers. No formation energy or thermal conductivity was compared.", "properties": {"density": {"bar": "met", "least_change_taken_as_resolved": "12%"}, "Young's modulus": {"bar": "missed, with an error in a change of 21% (23% among films), against a bar of 11% and 64% for predicting no change", "least_change_taken_as_resolved": "26%"}, "refractive index": {"bar": "missed, with an error in a change of 4.1% among films, against a bar of 3.5% and 19% for predicting no change", "least_change_taken_as_resolved": "7%"}, "dielectric constant κ": {"bar": "missed, with an error in a change of 37% (45% among films), against a bar of 15% and 90% for predicting no change", "least_change_taken_as_resolved": "57%"}, "Tauc gap": {"bar": "missed, with an error in a change of 23%, against a bar of 9% and 39% for predicting no change", "least_change_taken_as_resolved": "26%"}, "mean bond length": {"bar": "missed, with an error in a change of 2.7% among films, against a bar of 2% and 22% for predicting no change", "least_change_taken_as_resolved": "4%"}, "mean coordination number": {"bar": "missed, with an error in a change of 13% (15% among films), against a bar of 10% and 69% for predicting no change", "least_change_taken_as_resolved": "17%"}}}, "atoms_in_the_cell": {"Ba": 12, "N": 12, "O": 50, "Si": 24, "Zr": 4}, "density_g_per_cm3": 3.861, "youngs_modulus_gpa": 78.983, "mean_coordination": 5.275, "mean_bond_length_angstrom": 2.218, "formation_energy_ev_per_atom": -2.782, "static_dielectric_constant": 10.194, "refractive_index": 1.746, "tauc_gap_ev": 4.867, "bulk_modulus_gpa": 62.379, "shear_modulus_gpa": 30.638, "electronic_dielectric_constant": 2.979, "hse06_gap_between_levels_at_gamma_ev": 4.146, "failures": [], "structure_from_the_learned_potential": {"cubic_cell_side_angstrom": 11.68, "positions_angstrom": {"Ba": [[9.983, 0.437, 8.838], [0.655, 5.44, 4.293], [4.723, 4.991, 6.217], [1.355, 8.81, 6.663], [2.836, 1.453, 9.439], [8.416, 3.879, 5.398], [5.655, 1.223, 3.342], [6.855, 8.062, 8.715], [0.863, 10.288, 0.258], [8.484, 11.159, 0.597], [9.759, 8.169, 2.979], [7.093, 3.802, 0.032]], "N": [[1.916, 4.304, 2.269], [10.935, 0.446, 4.31], [6.364, 4.973, 3.945], [3.327, 10.749, 7.809], [11.256, 7.852, 10.88], [6.689, 7.322, 2.156], [0.924, 5.294, 11.283], [8.454, 5.016, 2.168], [9.726, 5.514, 11.319], [7.413, 10.707, 8.211], [10.734, 3.59, 0.659], [8.485, 1.364, 4.108]], "O": [[3.125, 0.483, 0.416], [9.946, 1.505, 6.446], [11.034, 3.928, 9.42], [6.334, 11.674, 5.945], [3.032, 1.83, 2.623], [5.409, 7.731, 4.679], [4.148, 10.383, 2.564], [6.267, 6.813, 11.106], [1.106, 6.722, 8.949], [8.017, 6.938, 4.419], [5.984, 0.194, 1.075], [4.424, 8.561, 9.312], [6.596, 9.372, 0.211], [5.421, 3.579, 1.749], [11.425, 3.974, 6.653], [10.962, 1.117, 11.067], [0.794, 1.419, 1.426], [2.301, 6.219, 6.665], [11.503, 9.386, 4.594], [10.939, 6.03, 2.232], [7.549, 0.889, 10.214], [1.817, 4.23, 8.395], [10.703, 3.045, 4.039], [4.049, 3.69, 3.996], [3.516, 5.367, 0.109], [10.768, 10.363, 2.235], [1.517, 10.825, 3.119], [2.425, 2.953, 0.063], [7.163, 8.997, 6.079], [8.851, 10.819, 5.865], [3.353, 10.613, 5.071], [2.976, 10.387, 10.481], [9.917, 1.475, 1.815], [4.17, 5.907, 2.703], [4.056, 1.225, 6.274], [6.23, 2.697, 6.147], [6.745, 6.487, 6.682], [8.644, 7.843, 0.394], [1.552, 0.409, 6.157], [5.272, 11.009, 9.915], [2.197, 7.743, 11.12], [5.722, 1.242, 8.31], [4.333, 8.368, 0.808], [2.76, 8.485, 3.625], [3.7, 5.958, 8.992], [0.573, 2.012, 7.989], [1.693, 3.0, 4.689], [9.269, 7.754, 9.512], [11.229, 9.358, 8.294], [10.053, 10.157, 10.507]], "Si": [[2.285, 5.821, 8.224], [5.649, 1.328, 6.683], [6.586, 0.111, 9.201], [9.675, 7.15, 11.015], [2.38, 1.682, 1.137], [0.319, 3.611, 8.122], [2.907, 10.095, 3.588], [3.928, 10.099, 9.223], [2.201, 4.553, 0.622], [10.528, 8.913, 9.625], [7.371, 5.995, 3.05], [6.937, 7.819, 0.567], [5.07, 4.556, 2.978], [11.106, 4.52, 10.948], [0.964, 6.883, 10.601], [11.601, 10.65, 3.603], [7.388, 10.544, 6.565], [9.949, 5.048, 1.425], [10.001, 1.728, 3.407], [11.073, 1.934, 0.734], [3.078, 11.567, 6.378], [2.593, 3.238, 3.352], [6.807, 7.503, 5.438], [9.398, 0.52, 5.261]], "Zr": [[4.573, 7.787, 2.791], [4.086, 7.04, 10.854], [4.736, 10.571, 0.479], [0.282, 1.964, 5.766]]}}, "structure_relaxed_by_dft": {"cubic_cell_side_angstrom": 11.627, "positions_angstrom": {"Ba": [[9.921, 0.49, 8.794], [1.313, 6.113, 3.941], [4.749, 4.788, 6.326], [1.383, 8.811, 6.743], [2.378, 1.346, 9.478], [8.531, 3.85, 5.279], [5.646, 1.286, 3.365], [6.817, 8.029, 8.7], [0.879, 10.176, 0.322], [8.375, 11.047, 0.683], [9.683, 8.072, 3.022], [6.963, 3.841, 0.055]], "N": [[1.914, 4.279, 2.202], [10.882, 0.353, 4.266], [6.264, 4.981, 3.949], [3.271, 10.786, 7.795], [11.221, 7.826, 10.842], [6.661, 7.276, 2.156], [0.938, 5.233, 11.162], [8.442, 4.981, 2.229], [9.679, 5.505, 11.305], [7.439, 10.65, 8.212], [10.696, 3.558, 0.647], [8.426, 1.157, 3.892]], "O": [[3.086, 0.384, 0.563], [9.757, 1.484, 6.326], [10.877, 3.969, 9.339], [6.329, 11.547, 5.925], [3.023, 1.842, 2.723], [5.405, 7.763, 4.663], [4.167, 10.205, 2.617], [6.26, 6.724, 11.062], [1.119, 6.766, 8.875], [7.966, 6.86, 4.45], [5.92, 0.177, 1.108], [4.358, 8.532, 9.231], [6.551, 9.297, 0.155], [5.29, 3.629, 1.775], [11.142, 3.996, 6.568], [11.365, 1.251, 10.868], [0.813, 1.424, 1.553], [2.358, 6.252, 6.597], [11.535, 9.233, 4.58], [10.948, 6.024, 2.214], [7.536, 0.892, 10.217], [1.679, 4.257, 8.257], [10.606, 2.889, 3.877], [3.925, 3.791, 4.046], [3.539, 5.298, 0.067], [10.735, 10.211, 2.238], [1.53, 10.742, 3.103], [2.456, 2.864, 0.083], [7.148, 8.887, 6.145], [8.831, 10.675, 5.804], [3.31, 10.54, 5.099], [2.959, 10.357, 10.444], [9.935, 1.331, 1.628], [4.039, 5.987, 2.739], [4.102, 1.235, 6.177], [6.322, 2.619, 6.058], [6.657, 6.404, 6.704], [8.613, 7.819, 0.434], [1.547, 0.516, 6.098], [5.269, 10.947, 9.876], [2.201, 7.684, 11.102], [5.762, 1.235, 8.257], [4.321, 8.329, 0.778], [2.712, 8.391, 3.666], [3.665, 5.877, 8.947], [0.404, 2.051, 7.87], [1.587, 3.113, 4.703], [9.223, 7.791, 9.506], [11.175, 9.43, 8.31], [10.055, 10.187, 10.558]], "Si": [[2.256, 5.809, 8.14], [5.688, 1.285, 6.633], [6.587, 0.112, 9.18], [9.645, 7.137, 10.992], [2.396, 1.645, 1.231], [0.165, 3.654, 8.002], [2.892, 10.008, 3.625], [3.909, 10.097, 9.17], [2.214, 4.487, 0.566], [10.482, 8.945, 9.639], [7.323, 5.944, 3.073], [6.913, 7.763, 0.56], [4.942, 4.617, 3.002], [11.028, 4.5, 10.884], [0.966, 6.847, 10.536], [11.569, 10.522, 3.604], [7.394, 10.445, 6.567], [9.936, 5.01, 1.465], [9.952, 1.553, 3.244], [11.15, 1.928, 0.674], [3.051, 11.589, 6.342], [2.5, 3.267, 3.382], [6.756, 7.424, 5.465], [9.313, 0.436, 5.152]], "Zr": [[4.627, 7.849, 2.781], [4.073, 6.988, 10.779], [4.681, 10.509, 0.464], [0.182, 2.02, 5.644]]}}, "run_times": ["melt and quench on the learned potential PET-MAD-S 1.6 (with VASP's single points, to correct its pressure), 6 runs (95 to 103 atoms): 4,724 to 6,907 s each on 4 vCPUs (AMD EPYC, Intel Xeon).", "r²SCAN+rVV10 relaxation in VASP, 6 runs (95 to 103 atoms): 410 to 2,878 s each on 16 vCPUs (AMD EPYC, Intel Xeon).", "r²SCAN response to a field in VASP, 4 runs (102 to 103 atoms): 1,005 to 2,464 s each on 16 vCPUs (AMD EPYC, Intel Xeon).", "r²SCAN+rVV10 force constants in VASP, 4 runs (102 to 103 atoms): 702 to 924 s each on 16 vCPUs (AMD EPYC, Intel Xeon).", "r²SCAN+rVV10 elastic constants in VASP, 6 runs (95 to 103 atoms): 782 to 2,237 s each on 16 vCPUs (AMD EPYC, Intel Xeon).", "HSE06 levels in VASP, 4 runs (102 to 103 atoms): 193 to 330 s each on 16 vCPUs (AMD EPYC, Intel Xeon).", "r²SCAN optical spectrum in VASP, 4 runs (102 to 103 atoms): 527 to 1,140 s each on 16 vCPUs (AMD EPYC, Intel Xeon).", "r²SCAN response to a field in VASP (again, by damped steps, as the Born charges had missed their sum rule) (103 atoms): 3,189 s on 16 vCPUs (AMD EPYC)."]}